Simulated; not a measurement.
{"material": "CoAl on ZnTe(001)", "family": "semiconductors under one contact", "design": {"semiconductor": "ZnTe", "face": "(001)", "contact": "CoAl"}, "name": "CoAl on ZnTe(001)", "semiconductor": "ZnTe", "semiconductor_face": "(001)", "contact": "CoAl", "contact_structure": "CsCl type", "contact_space_group": "Pm-3m", "spin": "none, so any magnetic order is left out", "terminating_element": null, "segregated_element": null, "method": "Periodic cells of alternating semiconductor and contact, each with two interfaces and its own orientation of the contact, which takes the strain. The learned potential PET-MAD chose each cell's endings and arrangement. Our DFT code then relaxed all but the semiconductor's middle in r²SCAN (PAW, 480 eV). A barrier joins r²SCAN's Fermi level to the bulk's HSE06 band edges through the electrostatic potential in that middle, with spin–orbit coupling in the valence edge. It and the interface energy are means of the cell's two interfaces. The interface energy is against the bulk semiconductor and the strained contact, whose strain energy is the learned potential's, at the chemical potentials given, which are in the middle of any range that is left free, and against the pure element for any added atoms. That with no reservoir has each cell at the potentials that favour it least, of those that the two crystals allow. A relaxation has settled once its forces are under 0.12 eV/Å and the next step promises under 0.03 eV, or once they are under 0.35 eV/Å and two steps have gained under 0.03 eV.", "check_against_measurements": {"summary": "The calculated electron barriers were compared with 84 published values, for cleanly laid metals and a few silicides on 16 semiconductors, and their difference between two semiconductors under one contact was 0.42 eV off (root mean square), or 0.38 eV without two partly finished cases. Diamond, SiC, GaN and ZnO were then set aside, as their barriers had been 0.6 to 1.2 eV off in separate checks of changing the contact, and on the other eleven it was 0.30 eV off, against 0.58 eV for predicting none, with barriers that were 0.16 eV too low on average, and nearly 0.4 eV on ZnS, ZnTe and CdTe. The difference between two contacts on one III–V crystal was worse than predicting none, and so was that between two nitrides or other such compounds on Si or Ge. On Ge, counting a later comparison, six of the seven contacts that were calculated under 0.35 eV measure 0.49 to 0.60. The ordered alloys, InAs, GaSb, AlSb, AlP, BP, BAs, BeTe, CdSe, the polar faces of CdS, compound contacts on any of these but Si and Ge, hole barriers, interface energies and the effect of changing the face are unchecked.", "properties": {"electron barrier": {"bar": "missed, with an error in a change of 0.42 eV, against a bar of 0.40 and 1.50 for predicting no change, once two partly finished cases are counted", "least_change_taken_as_resolved": "0.45 eV"}}, "failed": {"a barrier's change between two contacts on one III–V crystal": "an error in a change of 0.22 eV, against a bar of 0.40 and 0.17 for predicting no change", "a barrier's change between two nitrides or other such compounds on Si or Ge": "an error in a change of 0.36 eV, against a bar of 0.40 and 0.26 for predicting no change"}}, "notes": ["every interface is clean and at 0 K; the search lets the outer 3 to 4 Å of each crystal mix, which for a reactive metal can take up most or all of the contact, as that may be only 11 Å thick", "the search is short and can miss the lowest arrangement, and the barriers have no image lowering or band bending", "the k-mesh is shifted to leave out the zone's centre, so states at a band's very edge aren't sampled; a negative barrier means that the Fermi level lies in the band, and its size is rough", "VASP supplied the band edges' small steps from the k-mesh to the true extrema, and the spin–orbit shift"], "caution": "Some of these results are doubtful; see the notes after them.", "electron_barrier_eV": 0.73, "hole_barrier_eV": 1.23, "hse06_band_gap_eV": 1.96, "interface_energy_J_per_m2": 1.15, "interface_energy_with_no_reservoir_J_per_m2": 1.94, "values_are": "means over the cells", "cells_without_a_result": 0, "barrier_standard_error_eV": 0.11, "barrier_standard_error_is": "from these cells' scatter", "chemical_potentials_against_the_elements_eV": {"Zn": -0.57, "Te": -0.57, "Co": -0.54, "Al": -0.54}, "cells": [{"contact_face": "(100)", "contact_strains_percent": [2.1, 2.1], "area_angstrom2": 74.8, "formula": "Al45Co36Te32Zn28", "electron_barrier_eV": 0.85, "hole_barrier_eV": 1.11, "interface_energy_J_per_m2": 1.14, "k_mesh": [4, 4, 1], "largest_force_eV_per_angstrom": 0.049, "relaxation_settled": true, "thickest_mixed_layer_angstrom": 0.0, "contact_atoms": 81, "contact_atoms_over_3.6_angstrom_from_the_semiconductors": 63, "structure_from_the_learned_potential": {"lattice_angstrom": [[8.647, 0.0, 0.0], [0.0, 8.647, 0.0], [-3.643, 3.877, 37.601]], "species": ["Al", "Al", "Al", "Al", "Al", "Al", "Al", "Al", "Al", "Co", "Co", "Co", "Co", "Co", "Co", "Co", "Co", "Co", "Al", "Al", "Al", "Al", "Al", "Al", "Al", "Al", "Al", "Te", "Te", "Te", "Te", "Zn", "Zn", "Zn", "Zn", "Te", "Te", "Te", "Te", "Zn", "Zn", "Zn", "Zn", "Te", "Te", "Te", "Te", "Zn", "Zn", "Zn", "Zn", "Te", "Te", "Te", "Te", "Zn", "Zn", "Zn", "Zn", "Te", "Te", "Te", "Te", "Zn", "Zn", "Zn", "Zn", "Te", "Te", "Te", "Te", "Zn", "Zn", "Zn", "Zn", "Te", "Te", "Te", "Te", "Zn", "Zn", "Zn", "Zn", "Te", "Te", "Te", "Te", "Al", "Al", "Al", "Al", "Al", "Al", "Al", "Al", "Al", "Co", "Co", "Co", "Co", "Co", "Co", "Co", "Co", "Co", "Al", "Al", "Al", "Al", "Al", "Al", "Al", "Al", "Al", "Co", "Co", "Co", "Co", "Co", "Co", "Co", "Co", "Co", "Al", "Al", "Al", "Al", "Al", "Al", "Al", "Al", "Al", "Co", "Co", "Co", "Co", "Co", "Co", "Co", "Co", "Co"], "cartesian_positions_angstrom": [[7.95, 2.852, -15.28], [7.95, 5.751, -15.28], [5.037, 2.852, -15.279], [5.037, 5.751, -15.279], [7.945, 8.626, -15.242], [5.042, 8.626, -15.241], [2.17, 5.748, -15.221], [2.17, 2.856, -15.219], [2.17, 8.627, -15.2], [6.494, 4.301, -13.957], [6.494, 1.435, -13.849], [6.494, 7.167, -13.852], [0.711, 4.3, -13.806], [3.629, 4.3, -13.805], [0.719, 1.424, -13.735], [0.718, 7.177, -13.736], [3.621, 1.424, -13.733], [3.622, 7.177, -13.734], [7.883, 2.89, -12.518], [7.881, 5.711, -12.517], [5.105, 2.891, -12.516], [5.107, 5.711, -12.516], [7.871, 8.626, -12.428], [5.115, 8.625, -12.426], [2.169, 8.616, -12.386], [2.17, 5.72, -12.385], [2.17, 2.884, -12.369], [6.486, 4.298, -10.171], [2.165, 4.349, -9.975], [6.491, -0.068, -9.95], [2.163, 0.132, -9.785], [-0.019, 4.32, -8.442], [4.344, 4.32, -8.439], [-0.0, 8.644, -8.365], [4.328, 8.645, -8.368], [4.34, 6.464, -6.892], [4.344, 2.182, -6.888], [-0.015, 6.462, -6.892], [-0.018, 2.183, -6.89], [6.486, 2.162, -5.35], [6.486, 6.486, -5.35], [2.162, 2.162, -5.35], [2.162, 6.486, -5.35], [6.486, 4.324, -3.822], [6.486, 8.647, -3.822], [2.162, 4.324, -3.822], [2.162, 8.647, -3.822], [0.0, 0.0, -2.293], [0.0, 4.324, -2.293], [4.324, 0.0, -2.293], [4.324, 4.324, -2.293], [0.0, 2.162, -0.764], [0.0, 6.486, -0.764], [4.324, 2.162, -0.764], [4.324, 6.486, -0.764], [2.162, 6.486, 0.764], [2.162, 2.162, 0.764], [6.486, 6.486, 0.764], [6.486, 2.162, 0.764], [2.162, 8.647, 2.293], [2.162, 4.324, 2.293], [6.486, 8.647, 2.293], [6.486, 4.324, 2.293], [4.324, 4.324, 3.822], [4.324, 0.0, 3.822], [8.647, 4.324, 3.822], [8.647, 0.0, 3.822], [4.324, 6.486, 5.35], [4.324, 2.162, 5.35], [8.647, 6.486, 5.35], [8.647, 2.162, 5.35], [6.493, 2.169, 6.852], [6.492, 6.472, 6.874], [2.154, 2.17, 6.853], [2.155, 6.474, 6.875], [6.487, 0.016, 8.371], [2.136, 0.016, 8.378], [6.5, 4.298, 8.433], [2.12, 4.301, 8.439], [4.298, 0.061, 9.86], [8.631, 8.641, 9.892], [4.297, 4.373, 9.908], [8.629, 4.289, 10.01], [4.486, 6.564, 11.298], [4.424, 2.194, 11.455], [0.022, 6.523, 11.495], [8.639, 2.013, 11.643], [7.203, 6.723, 13.885], [4.28, 6.725, 13.896], [1.384, 6.724, 13.908], [4.29, 1.026, 13.937], [4.291, 3.791, 13.956], [7.211, 1.032, 13.979], [1.378, 1.031, 13.983], [7.2, 3.822, 14.075], [1.386, 3.821, 14.074], [5.745, 8.187, 15.235], [2.844, 8.186, 15.241], [2.851, 5.288, 15.278], [5.736, 5.289, 15.277], [8.616, 8.192, 15.311], [2.839, 2.411, 15.364], [5.75, 2.411, 15.365], [8.616, 5.285, 15.357], [8.616, 2.422, 15.456], [4.294, 6.745, 16.719], [7.168, 6.745, 16.739], [1.415, 6.745, 16.741], [4.294, 0.959, 16.75], [4.294, 3.862, 16.764], [7.169, 0.957, 16.78], [1.414, 0.958, 16.78], [1.419, 3.867, 16.806], [7.165, 3.868, 16.807], [8.614, 5.307, 18.173], [8.614, 2.413, 18.197], [8.614, 8.173, 18.162], [5.73, 5.306, 18.155], [5.731, 2.412, 18.175], [5.732, 8.172, 18.146], [2.858, 5.306, 18.149], [2.857, 2.412, 18.169], [2.856, 8.173, 18.138], [1.408, 6.738, 19.55], [1.408, 3.859, 19.566], [1.408, 0.972, 19.556], [7.172, 6.738, 19.559], [7.172, 3.859, 19.572], [7.172, 0.972, 19.566], [4.295, 6.738, 19.546], [4.295, 3.858, 19.559], [4.295, 0.972, 19.551], [8.606, 5.294, 20.971], [8.606, 2.42, 20.976], [8.606, 8.177, 20.953], [5.742, 5.293, 20.968], [5.742, 2.419, 20.972], [5.742, 8.178, 20.95], [2.852, 5.293, 20.942], [2.852, 2.42, 20.945], [2.852, 8.178, 20.915]]}, "structure_relaxed_in_r2scan": {"lattice_angstrom": [[8.647, 0.0, 0.0], [0.0, 8.647, 0.0], [-3.642, 3.882, 37.58]], "species": ["Al", "Al", "Al", "Al", "Al", "Al", "Al", "Al", "Al", "Co", "Co", "Co", "Co", "Co", "Co", "Co", "Co", "Co", "Al", "Al", "Al", "Al", "Al", "Al", "Al", "Al", "Al", "Te", "Te", "Te", "Te", "Zn", "Zn", "Zn", "Zn", "Te", "Te", "Te", "Te", "Zn", "Zn", "Zn", "Zn", "Te", "Te", "Te", "Te", "Zn", "Zn", "Zn", "Zn", "Te", "Te", "Te", "Te", "Zn", "Zn", "Zn", "Zn", "Te", "Te", "Te", "Te", "Zn", "Zn", "Zn", "Zn", "Te", "Te", "Te", "Te", "Zn", "Zn", "Zn", "Zn", "Te", "Te", "Te", "Te", "Zn", "Zn", "Zn", "Zn", "Te", "Te", "Te", "Te", "Al", "Al", "Al", "Al", "Al", "Al", "Al", "Al", "Al", "Co", "Co", "Co", "Co", "Co", "Co", "Co", "Co", "Co", "Al", "Al", "Al", "Al", "Al", "Al", "Al", "Al", "Al", "Co", "Co", "Co", "Co", "Co", "Co", "Co", "Co", "Co", "Al", "Al", "Al", "Al", "Al", "Al", "Al", "Al", "Al", "Co", "Co", "Co", "Co", "Co", "Co", "Co", "Co", "Co"], "cartesian_positions_angstrom": [[7.949, 2.851, -15.284], [7.948, 5.75, -15.284], [5.041, 2.852, -15.283], [5.042, 5.749, -15.281], [7.945, 8.624, -15.245], [5.045, 8.624, -15.242], [2.172, 5.746, -15.221], [2.172, 2.855, -15.222], [2.172, 8.625, -15.195], [6.496, 4.299, -13.962], [6.495, 1.431, -13.854], [6.495, 7.17, -13.853], [0.717, 4.3, -13.806], [3.626, 4.3, -13.804], [0.722, 1.425, -13.73], [0.721, 7.177, -13.729], [3.62, 1.425, -13.727], [3.622, 7.177, -13.725], [7.877, 2.893, -12.535], [7.876, 5.707, -12.534], [5.114, 2.894, -12.53], [5.114, 5.707, -12.528], [7.874, 8.624, -12.456], [5.115, 8.624, -12.453], [2.171, 8.62, -12.372], [2.171, 5.72, -12.401], [2.171, 2.886, -12.394], [6.478, 4.3, -10.16], [2.162, 4.336, -9.999], [6.486, -0.049, -9.954], [2.163, 0.103, -9.762], [-0.012, 4.318, -8.442], [4.334, 4.318, -8.438], [-0.011, 8.64, -8.368], [4.338, 8.64, -8.367], [4.339, 6.462, -6.878], [4.341, 2.177, -6.876], [-0.016, 6.461, -6.88], [-0.018, 2.178, -6.878], [6.486, 2.162, -5.35], [6.486, 6.486, -5.35], [2.162, 2.162, -5.35], [2.162, 6.486, -5.35], [6.486, 4.324, -3.822], [6.486, 8.647, -3.822], [2.162, 4.324, -3.822], [2.162, 8.647, -3.822], [0.0, 0.0, -2.293], [0.0, 4.324, -2.293], [4.324, 0.0, -2.293], [4.324, 4.324, -2.293], [0.0, 2.162, -0.764], [0.0, 6.486, -0.764], [4.324, 2.162, -0.764], [4.324, 6.486, -0.764], [2.162, 6.486, 0.764], [2.162, 2.162, 0.764], [6.486, 6.486, 0.764], [6.486, 2.162, 0.764], [2.162, 8.647, 2.293], [2.162, 4.324, 2.293], [6.486, 8.647, 2.293], [6.486, 4.324, 2.293], [4.324, 4.324, 3.822], [4.324, 0.0, 3.822], [8.647, 4.324, 3.822], [8.647, 0.0, 3.822], [4.324, 6.486, 5.35], [4.324, 2.162, 5.35], [8.647, 6.486, 5.35], [8.647, 2.162, 5.35], [6.496, 2.17, 6.869], [6.492, 6.467, 6.892], [2.153, 2.168, 6.868], [2.155, 6.467, 6.888], [6.488, 0.012, 8.366], [2.134, 0.008, 8.368], [6.498, 4.298, 8.441], [2.118, 4.299, 8.44], [4.3, 0.068, 9.856], [8.633, 8.624, 9.9], [4.295, 4.365, 9.929], [8.63, 4.288, 10.037], [4.427, 6.568, 11.288], [4.381, 2.177, 11.458], [0.009, 6.514, 11.531], [8.646, 1.995, 11.646], [7.208, 6.731, 13.924], [4.292, 6.728, 13.896], [1.39, 6.731, 13.93], [4.295, 1.03, 13.955], [4.296, 3.802, 14.011], [7.215, 1.036, 14.0], [1.381, 1.036, 13.999], [7.205, 3.82, 14.112], [1.388, 3.82, 14.107], [5.748, 8.191, 15.238], [2.847, 8.192, 15.235], [2.854, 5.297, 15.277], [5.741, 5.298, 15.279], [8.62, 8.195, 15.313], [2.844, 2.413, 15.369], [5.75, 2.413, 15.373], [8.62, 5.294, 15.359], [8.62, 2.424, 15.465], [4.296, 6.748, 16.724], [7.173, 6.748, 16.752], [1.418, 6.748, 16.75], [4.296, 0.965, 16.759], [4.295, 3.864, 16.778], [7.173, 0.962, 16.792], [1.418, 0.963, 16.789], [1.422, 3.868, 16.819], [7.17, 3.868, 16.821], [8.617, 5.31, 18.167], [8.616, 2.416, 18.194], [8.617, 8.175, 18.154], [5.732, 5.311, 18.148], [5.733, 2.414, 18.169], [5.733, 8.175, 18.138], [2.861, 5.312, 18.142], [2.86, 2.414, 18.162], [2.86, 8.175, 18.126], [1.411, 6.741, 19.542], [1.412, 3.86, 19.562], [1.412, 0.975, 19.55], [7.176, 6.741, 19.554], [7.176, 3.86, 19.569], [7.176, 0.975, 19.561], [4.297, 6.741, 19.538], [4.296, 3.86, 19.553], [4.297, 0.975, 19.544], [8.607, 5.295, 20.967], [8.607, 2.424, 20.974], [8.607, 8.181, 20.948], [5.745, 5.295, 20.962], [5.746, 2.424, 20.967], [5.746, 8.181, 20.944], [2.855, 5.296, 20.935], [2.855, 2.423, 20.94], [2.855, 8.18, 20.905]]}}, {"contact_face": "(100)", "contact_strains_percent": [-3.2, -3.2], "area_angstrom2": 37.4, "formula": "Al25Co20Te16Zn14", "electron_barrier_eV": 0.62, "hole_barrier_eV": 1.34, "interface_energy_J_per_m2": 1.15, "k_mesh": [4, 4, 1], "largest_force_eV_per_angstrom": 0.038, "relaxation_settled": true, "thickest_mixed_layer_angstrom": 0.0, "contact_atoms": 45, "contact_atoms_over_3.6_angstrom_from_the_semiconductors": 37, "structure_from_the_learned_potential": {"lattice_angstrom": [[4.324, 4.324, 0.0], [-4.324, 4.324, 0.0], [-1.321, 0.436, 38.029]], "species": ["Al", "Al", "Al", "Al", "Al", "Co", "Co", "Co", "Co", "Co", "Al", "Al", "Al", "Al", "Al", "Te", "Te", "Zn", "Zn", "Te", "Te", "Zn", "Zn", "Te", "Te", "Zn", "Zn", "Te", "Te", "Zn", "Zn", "Te", "Te", "Zn", "Zn", "Te", "Te", "Zn", "Zn", "Te", "Te", "Zn", "Zn", "Te", "Te", "Al", "Al", "Al", "Al", "Al", "Co", "Co", "Co", "Co", "Co", "Al", "Al", "Al", "Al", "Al", "Co", "Co", "Co", "Co", "Co", "Al", "Al", "Al", "Al", "Al", "Co", "Co", "Co", "Co", "Co"], "cartesian_positions_angstrom": [[0.016, 6.48, -15.373], [-3.446, 4.756, -15.358], [-0.846, 3.88, -15.359], [1.74, 3.021, -15.354], [2.617, 5.615, -15.354], [-2.567, 3.019, -13.882], [-1.725, 5.615, -13.88], [0.883, 4.736, -13.863], [3.473, 3.897, -13.861], [0.016, 2.155, -13.776], [0.018, 6.478, -12.567], [-0.871, 3.901, -12.441], [-3.421, 4.733, -12.439], [2.59, 5.613, -12.412], [1.768, 3.022, -12.411], [2.166, 4.318, -9.973], [-2.16, 4.318, -9.956], [0.017, 4.377, -8.401], [-0.014, 8.598, -8.4], [0.002, 2.165, -6.936], [0.0, 6.487, -6.864], [2.162, 6.486, -5.35], [2.162, 2.162, -5.35], [-2.162, 4.324, -3.822], [2.162, 4.324, -3.822], [4.324, 4.324, -2.293], [0.0, 4.324, -2.293], [0.0, 2.162, -0.764], [0.0, 6.486, -0.764], [2.162, 6.486, 0.764], [2.162, 2.162, 0.764], [-2.162, 4.324, 2.293], [2.162, 4.324, 2.293], [4.324, 4.324, 3.822], [0.0, 4.324, 3.822], [0.0, 2.162, 5.35], [0.0, 6.486, 5.35], [2.163, 6.455, 6.853], [2.161, 2.188, 6.854], [-2.163, 4.319, 8.352], [2.159, 4.322, 8.455], [-0.068, 4.333, 9.908], [-4.263, 4.302, 9.904], [0.018, 2.156, 11.46], [-0.001, 6.483, 11.48], [-1.3, 6.897, 13.919], [1.288, 6.074, 13.922], [0.41, 3.436, 13.952], [-0.422, 0.89, 13.949], [-2.17, 4.323, 14.068], [2.156, 4.323, 15.286], [0.413, 7.779, 15.373], [-0.428, 5.191, 15.374], [1.292, 1.74, 15.392], [-1.305, 2.583, 15.392], [1.289, 6.046, 16.864], [-1.304, 6.924, 16.865], [0.431, 3.462, 16.868], [-0.445, 0.86, 16.869], [-2.169, 4.322, 16.884], [2.155, 4.323, 18.323], [1.292, 1.732, 18.322], [0.421, 7.781, 18.322], [-0.436, 5.187, 18.321], [-1.306, 2.59, 18.319], [-0.439, 0.862, 19.77], [-1.305, 6.916, 19.772], [-2.169, 4.323, 19.768], [1.289, 6.052, 19.77], [0.425, 3.457, 19.769], [2.155, 4.326, 21.219], [1.287, 1.729, 21.218], [0.428, 7.779, 21.218], [-0.439, 5.182, 21.218], [-1.304, 2.592, 21.216]]}, "structure_relaxed_in_r2scan": {"lattice_angstrom": [[4.324, 4.324, 0.0], [-4.324, 4.324, 0.0], [-1.326, 0.44, 38.084]], "species": ["Al", "Al", "Al", "Al", "Al", "Co", "Co", "Co", "Co", "Co", "Al", "Al", "Al", "Al", "Al", "Te", "Te", "Zn", "Zn", "Te", "Te", "Zn", "Zn", "Te", "Te", "Zn", "Zn", "Te", "Te", "Zn", "Zn", "Te", "Te", "Zn", "Zn", "Te", "Te", "Zn", "Zn", "Te", "Te", "Zn", "Zn", "Te", "Te", "Al", "Al", "Al", "Al", "Al", "Co", "Co", "Co", "Co", "Co", "Al", "Al", "Al", "Al", "Al", "Co", "Co", "Co", "Co", "Co", "Al", "Al", "Al", "Al", "Al", "Co", "Co", "Co", "Co", "Co"], "cartesian_positions_angstrom": [[0.019, 6.48, -15.38], [-3.449, 4.754, -15.367], [-0.838, 3.878, -15.37], [1.744, 3.02, -15.366], [2.62, 5.612, -15.365], [-2.56, 3.017, -13.869], [-1.726, 5.616, -13.87], [0.89, 4.734, -13.843], [3.47, 3.901, -13.835], [0.021, 2.155, -13.738], [0.019, 6.478, -12.551], [-0.867, 3.907, -12.432], [-3.419, 4.725, -12.429], [2.59, 5.612, -12.4], [1.772, 3.024, -12.398], [2.164, 4.323, -9.973], [-2.164, 4.32, -9.934], [0.018, 4.379, -8.407], [-0.018, 8.601, -8.403], [-0.001, 2.166, -6.911], [-0.0, 6.488, -6.846], [2.162, 6.486, -5.35], [2.162, 2.162, -5.35], [-2.162, 4.324, -3.822], [2.162, 4.324, -3.822], [4.324, 4.324, -2.293], [0.0, 4.324, -2.293], [0.0, 2.162, -0.764], [0.0, 6.486, -0.764], [2.162, 6.486, 0.764], [2.162, 2.162, 0.764], [-2.162, 4.324, 2.293], [2.162, 4.324, 2.293], [4.324, 4.324, 3.822], [0.0, 4.324, 3.822], [0.0, 2.162, 5.35], [0.0, 6.486, 5.35], [2.164, 6.445, 6.87], [2.16, 2.194, 6.871], [-2.16, 4.318, 8.335], [2.16, 4.319, 8.45], [-0.074, 4.333, 9.919], [-4.25, 4.296, 9.91], [0.017, 2.148, 11.438], [0.002, 6.48, 11.477], [-1.303, 6.895, 13.899], [1.287, 6.079, 13.903], [0.401, 3.437, 13.933], [-0.419, 0.887, 13.93], [-2.169, 4.325, 14.047], [2.154, 4.323, 15.235], [0.408, 7.778, 15.345], [-0.425, 5.198, 15.344], [1.292, 1.743, 15.37], [-1.308, 2.581, 15.362], [1.29, 6.047, 16.863], [-1.307, 6.925, 16.866], [0.429, 3.467, 16.865], [-0.447, 0.86, 16.865], [-2.17, 4.323, 16.879], [2.153, 4.324, 18.316], [1.289, 1.733, 18.318], [0.42, 7.782, 18.32], [-0.437, 5.191, 18.316], [-1.306, 2.591, 18.308], [-0.445, 0.864, 19.79], [-1.306, 6.92, 19.794], [-2.168, 4.322, 19.787], [1.289, 6.052, 19.79], [0.424, 3.462, 19.788], [2.152, 4.328, 21.269], [1.284, 1.73, 21.263], [0.428, 7.783, 21.267], [-0.441, 5.185, 21.264], [-1.306, 2.594, 21.259]]}}], "notes_on_the_results": {"notes": ["in cells 1 and 2 the two interfaces together are rich in the semiconductor's anions, as the search could choose among a face's endings and add atoms; a real contact with fewer to draw on could have another barrier", "the search could add or remove atoms at the chemical potentials given, as if from a reservoir, and the interface energy includes what that gained; had the two crystals been their only source, with pure elements left over, the same cells would give 1.94 J/m², or less if those elements reacted in turn", "the calculated gap is 0.2 to 0.4 eV narrower than the measured one"]}, "run_times": ["structure search with the learned potential PET-MAD, 2 runs (75 to 141 atoms): 567 to 818 s each on 16 vCPUs (AMD EPYC, Intel Xeon).", "r²SCAN relaxation in our DFT code, 2 runs (75 to 141 atoms): 88 to 130 s each on 16 vCPUs (AMD EPYC, Intel Xeon).", "r²SCAN single point in our DFT code (141 atoms): 1,418 s on 16 vCPUs (AMD EPYC).", "r²SCAN single point in our DFT code (75 atoms): 55 s on 16 vCPUs (AMD EPYC)."]}